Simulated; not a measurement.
{"formula": "YRuZn2", "space_group": "Pnma", "property": "optical response and colour of a metal", "method": {"name": "r²SCAN", "program": "dft", "known_error": "In our tests on 21 metals, its reflectance near 633 nm missed the measured one by 4 percentage points in the median, but by 19 to 28 in copper, TiN and AuAl₂, and in an earlier test by 38 in VN."}, "notes": ["The spectrum is that of independent particles, without local fields or spin–orbit coupling. The free electrons' damping isn't calculated, but taken as 0.1 eV. The transitions between bands are smeared by 0.1 eV, and their lifetimes, which would smooth peaks and dips, are left out.", "A reflectance is a flat surface's at normal incidence, and the colour is that of its mirror reflection in daylight. They and ε are means over polarisations. The film is free-standing and has that mean ε, and the sunlight is AM1.5G. The sphere is far smaller than the wavelength, and a value for a range is a mean over photon energy.", "The lowest plasmon is taken as the first energy at which ε₁ rises through zero with an ε₂ under 2, or under 5 if that zero is sharp. The strongest peak of energy loss can lie far higher. Over 8 eV ε₁ often grazes zero, so the plasmon can be many eV wide, and another zero could have counted. Its energy hasn't been tested against measurement."], "structure": {"cell": {"a": 7.416, "b": 7.156, "c": 5.437}, "sites": [["Y", "4c", 0.0457, 0.25, 0.1037], ["Ru", "4c", 0.3738, 0.25, 0.846], ["Zn", "8d", 0.1624, 0.0561, 0.5876]], "relaxed_in": "r²SCAN", "starting_structure": "a calculated one from the Alexandria database"}, "values": {"unscreened_plasma_energy_of_free_electrons_eV": 2.9, "least_unscreened_plasma_energy_over_polarisations_eV": 2.18, "polarisation_of_plasmon_and_onset": "along a", "lowest_plasmon_eV": 14.15, "interband_onset_eV": null, "reflectance_percent": {"450 nm": 50, "550 nm": 52, "633 nm": 55, "650 nm": 56}, "permittivity_at_633_nm": {"ε1": -1.5, "ε2": 19}, "interband_ε2": {"0.5 eV": 77, "0.75 eV": 42, "1 eV": 40, "1.25 eV": 38, "1.5 eV": 27, "2 eV": 19, "3 eV": 15, "5 eV": 6.0}, "plasmonic_quality_−ε1/ε2_at_633_nm": 0.08, "colour_CIELAB": {"L*": 78, "a*": 2, "b*": 2, "C*": 3}, "sunlight_absorbed_by_an_opaque_piece_percent": 41, "daylight_through_a_10_nm_film_percent": 26, "width_of_hyperbolic_range_eV": 0.0, "absorption_of_a_small_sphere_in_water_um2_per_um3": {"400 to 700 nm": 16, "700 to 1350 nm": 4.6}, "mean_interband_ε2_from_800_to_2500_nm": 41}, "ground_state": {"method": "r²SCAN", "program": "dft", "energy_above_hull_meV_per_atom": 30, "magnetic_order": "none"}, "notes_on_the_results": {"notes": ["The free electrons' plasma energy is 2.90 eV (3.6 along a, 2.8 along b and 2.2 along c). The plasmon is given for light polarised along a, where the crystal conducts best. That polarisation's ε₁ first rises through zero at 0.63 eV, but with an ε₂ of 54 that is too damped to count as a plasmon. The lowest zero that is sharp, or has little loss, is the plasmon at 14.15 eV.", "For light polarised along a, the ε₂ of the transitions between bands is already over 1 at 0.3 eV, the lowest energy that is looked at, so no onset is given. A clear window, in which it stays under 1 just above the plasmon, is looked for only where the plasmon lies under 5 eV.", "At 633 nm, by axis, ε is −5.5 + 17i along a, −1.6 + 17i along b and 2.5 + 24i along c. Depending on the polarisation, it reflects 58% along a, 53% along b and 55% along c, a contrast of 5 points.", "The absorption of a small sphere of it in water has no strong, clear peak between 0.5 and 5 eV, but rises to 79 μm² per μm³ by 5 eV. The sphere's plasmon needs ε₁ near −3.5 and a small ε₂.", "From 0.64 eV to 2.41 eV, ε₁ is negative for one polarisation and positive for another, and that is the widest of several such stretches. But to count as hyperbolic it has to be larger in size than ε₂ in both, and no such range is 0.05 eV wide. Within that stretch it comes nearest at 1.17 eV, where ε is 5.8 + 61i along a, −17 + 30i along b and 16 + 29i along c."]}, "run_times": {"this_property": ["r²SCAN single point with independent-particle optics (16 atoms, 210 k-points, 105-point k-mesh for the optics, 229 bands, k·p interpolation between the k-points): 3.2 min on 4 vCPUs (AMD EPYC)."]}}